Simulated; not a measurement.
{"formula": "Sr2Zn15Al2", "space_group": "R-3m", "property": "relaxed structure and formation energy", "method": {"name": "r²SCAN", "program": "dft", "known_error": "On alloys and other crystals with few anions or none in our tests, it missed measured formation enthalpies by 0.05 eV per atom and volumes by 1.5% on average. Its competing phases and elements may have used any of our builds. Put on one zero, their energies agreed within 0.13 meV per atom in nine of ten, but about one magnetic run in fifty ended in another state."}, "notes": ["A learned potential took the relaxation's first steps, and DFT finished it. No distortion of lower symmetry was looked for, except any that an order of spins or orbitals brings, so the crystal may be unstable against one.", "The hull is built from a list of measured and predicted phases of these elements, in the same method. Most of those were relaxed by a learned potential and then loosely by DFT, which in a few left the potential's cell as it was.", "The states at the Fermi level are averaged over about 0.1 eV.", "A label such as Zn1 counts that element's sites, in the structure's order.", "The formation energy is relative to fcc Sr (ferromagnetic in r²SCAN, unlike the real metal; the moments lower that metal by about 8 meV per Sr atom), hcp Zn and fcc Al.", "Our list of phases has no other structure of this formula, so none was compared."], "values": {"formation_energy_eV_per_atom": -0.204, "energy_above_hull_meV_per_atom": 43, "cohesive_energy_eV_per_atom": 1.93, "band_gap_eV": 0.0, "states_at_fermi_level_per_eV_per_atom": 0.18, "unenhanced_sommerfeld_coefficient_mJ_per_K2_per_mol_of_atoms": 0.43, "density_g_per_cm3": 6.36, "volume_Å3_per_atom": 16.62, "magnetic_order": "none", "dimensions_of_bonding": 3, "is_polar": false, "nearest_neighbours_Å": {"Zn–Zn": 2.59, "Al–Al": 2.61, "Sr–Al": 3.2}, "neighbours": {"Sr": "1 Al at 3.20 Å and 18 Zn at 3.24 to 3.49 Å", "Zn1": "8 Zn (4 at 2.59 and 4 at 2.64 Å), 2 Al at 2.78 Å and 2 Sr at 3.49 Å [icosahedron]", "Zn2": "8 Zn at 2.59 to 2.81 Å, 2 Al at 2.95 Å and 2 Sr at 3.24 Å [distorted icosahedron]", "Zn3": "8 Zn at 2.61 to 2.81 Å, 1 Al at 2.85 Å and 3 Sr (1 at 3.27, 1 at 3.42 and 1 at 3.44 Å) [distorted icosahedron]", "Al": "1 Al at 2.61 Å, 12 Zn (3 at 2.78, 3 at 2.85 and 6 at 2.95 Å) and 1 Sr at 3.20 Å"}, "lowest_mixture_of_other_formulas": [{"formula": "Sr4Zn51", "space_group": "R-3", "share_of_atoms": 0.744, "formation_energy_eV_per_atom": -0.219, "structure_is_from": "the Materials Project"}, {"formula": "SrZn2Al2", "space_group": "I4/mmm", "share_of_atoms": 0.241, "formation_energy_eV_per_atom": -0.329, "structure_is_by_analogy": true}, {"formula": "SrZnAl3", "space_group": "I4mm", "share_of_atoms": 0.015, "formation_energy_eV_per_atom": -0.316, "structure_is_by_analogy": true}], "energy_above_that_mixture_meV_per_atom": 43}, "structure": {"cell": {"a": 9.093, "c": 13.234}, "sites": [["Sr", "6c", 0, 0, 0.3402], ["Zn", "9d", 0.5, 0, 0.5], ["Zn", "18f", 0.2916, 0, 0], ["Zn", "18h", 0.1649, 0.8351, 0.4897], ["Al", "6c", 0, 0, 0.0985]], "relaxed_in": "r²SCAN", "before_relaxation": {"source": "a calculated one from the Alexandria database", "space_group": "R-3m", "cell": {"a": 9.208, "c": 13.436}, "sites": [["Sr", "6c", 0, 0, 0.3385], ["Zn", "9d", 0.5, 0, 0.5], ["Zn", "18f", 0.2952, 0, 0], ["Zn", "18h", 0.1631, 0.8369, 0.4885], ["Al", "6c", 0, 0, 0.0981]]}}, "notes_on_the_results": {"notes": ["The relaxed crystal is itself among the listed phases, one from Alexandria.", "No lower state came from starting with parallel spins.", "Its electrons could fill whole bands, but these overlap the next by at least 0.78 eV."]}, "run_times": {"relaxation_and_ground_state": ["The learned potential PET-MAD, first guess at the structure, which DFT may not use (19 atoms): 8 s on 4 vCPUs (Intel Xeon).", "r²SCAN single point, 2 runs (19 atoms): 14 s (108 k-points, light settings) and 21 s (32 k-points, spin-polarised) on 4 vCPUs (AMD EPYC).", "r²SCAN single point, 3 runs (19 atoms): from 8 s (108 k-points, spin-polarised, light settings) to 13 s (7×7×7 k-mesh) on 16 vCPUs (AMD EPYC), summing to 32 s.", "r²SCAN relaxation, 2 runs (19 atoms): 12 s (112 k-points, 4 steps) and 23 s (7×7×7 k-mesh, 5 steps) on 16 vCPUs (AMD EPYC).", "r²SCAN single point with band energies (19 atoms, 175 k-points, bands at 95 k-points): 19 s on 16 vCPUs (AMD EPYC).", "Together these used 26 vCPU-minutes."]}}